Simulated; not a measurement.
{"material": "amorphous SiO₂/largely crystalline HfO₂ with an oxide layer of 75% Ba and 25% Po", "family": "dipole layers between amorphous silica and largely crystalline hafnia", "design": {"dopant": "Ba", "codopant": "Po", "share": 25}, "added_cations_1e14_per_cm2": {"Ba": 5.44, "Po": 1.81}, "method": "Learned potentials made this structure. NEP89 quenched the two films, and PET-MAD relaxed them, and then, with every mass set to 25 u, melted the middle of the stack at 5000 K, held it at 3200 K for 4.5 ps, cooled it to 1400 K in 9 ps and then to 100 K, and relaxed it. r²SCAN at 500 eV (PAW, Γ point, dipole correction) then relaxed it for up to 12 steps, towards 0.12 eV/Å. Atoms tagged 0 stayed where the potentials put them, and those tagged 2 moved as one body. The undoped stacks' and crystalline oxides' values were calculated beforehand in the DFT code, with the same PAW files. A threshold shift is the vacuum step of a blank, which is the same stack with a layer of HfO₂, less this stack's.", "check_against_measurements": "This method missed its check: for six elements, differences between mean shifts were 0.32 V off, where 0.25 was allowed and predicting no change gives 0.44. That supports a large change's direction, and not its size. The other quantities are unchecked. No measured shift was compared for Ba. No measured shift was compared for Po.", "limits": "There is no silicon channel, gate metal or fixed charge, and the layer was put at the interface by hand. The potentials have no explicit long-range electrostatics. PET-MAD's energies favour large dipoles more than r²SCAN's do, so it probably exaggerates differences between layers. The slab's free faces can set its gap. The melt's height is fixed by an assumed volume for each oxide, which the added thickness mostly repeats.", "note": "This is one small glass. Its step scatters from glass to glass by 0.6 to 1.2 V, depending on the layer, so only the mean of many is a prediction. A state's shares are as the DFT code divides it among the atoms, and another division would give other shares.", "zero_of_the_shifts": "The blank only adds HfO₂ to HfO₂, which should shift nothing, yet its vacuum step lies 0.26 ± 0.05 V from that of the stack with no layer, for an unknown cause. So the zero of these shifts is unsure by about that much, and those from the blank were mostly more negative than the measured ones.", "threshold_shift_of_all_cells_V": {"mean": -1.208, "standard_error": 0.083, "cells": 128, "mean_from_the_stack_with_no_layer": -0.944}, "r2SCAN": {"vacuum_step_hafnia_less_silica_eV": -0.24, "slab_gap_eV": 4.227, "highest_filled_state_shares": {"O": 0.95, "Si": 0.0, "Hf": 0.05, "Ba": 0.0, "Po": 0.0}, "lowest_empty_state_shares": {"O": 0.65, "Si": 0.24, "Hf": 0.0, "Ba": 0.08, "Po": 0.03}, "threshold_shift_V": -1.404, "largest_force_left_eV_per_angstrom": 0.115, "dopants": {"Ba": {"effective_coordination_number": 5.48, "oxygen_bond_angstrom": 2.732, "share_of_its_oxygens_on_Si": 0.65, "share_of_its_oxygens_on_Hf": 0.38}, "Po": {"effective_coordination_number": 3.49, "oxygen_bond_angstrom": 2.077, "share_of_its_oxygens_on_Si": 0.43, "share_of_its_oxygens_on_Hf": 0.43}}, "Si_O_Si_bridges": 42, "oxygens_on_one_Si": 12, "O_O_bonds": 0}, "structure_from_the_learned_potentials": {"cell_angstrom": [10.5, 10.5, 30.0], "elements": "O Si Si O O Si Si O O Si O O Si O O O O O Si O O O O O O O O O Si O O Si O O O Si Si O O O Si O O O Si O O Si O O Si Si Si O Si O O O O Si O O Si Si Si O Si Si O O O O O O Hf O Hf Hf O O O O Hf Hf O Hf O O O O O O Hf Hf O O Hf Hf O O Hf O O Hf Hf O O O O Hf Hf O O Hf O O Hf O O O O O Hf O O Hf O Hf O Hf O O O O Hf O O O Hf O O O O Hf Ba Ba O O O O Po O O Ba Po O O O O Ba Ba Ba", "tags": "011101000001011010001111010101010000000011110111101000111001010111011001112211222121221112221211221122122221111211211122121212111222221211221121111111111111111111", "positions_angstrom": [[0.079, 10.281, 7.824], [0.725, 5.28, 17.067], [6.843, 6.357, 10.268], [0.999, 3.514, 9.937], [1.404, 2.57, 7.62], [6.805, 3.436, 9.233], [5.028, 10.358, 7.188], [2.867, 2.865, 5.51], [10.083, 4.404, 7.844], [9.795, 4.608, 6.232], [2.537, 8.238, 8.592], [8.263, 3.164, 9.876], [1.362, 2.436, 5.999], [8.253, 9.326, 9.171], [4.854, 0.549, 11.669], [9.0, 10.304, 5.665], [8.242, 6.569, 10.945], [5.268, 10.115, 8.767], [1.043, 3.939, 8.42], [8.203, 4.44, 5.881], [6.35, 7.566, 9.202], [5.685, 6.41, 11.49], [5.362, 3.044, 12.598], [0.466, 9.132, 10.102], [4.459, 1.349, 6.885], [9.851, 2.852, 11.928], [0.972, 0.906, 5.608], [4.113, 8.476, 11.061], [0.024, 10.211, 6.186], [0.596, 7.014, 12.982], [4.045, 9.175, 6.655], [5.825, 1.951, 11.592], [6.815, 3.069, 7.664], [0.403, 8.743, 5.665], [2.076, 5.134, 8.025], [9.358, 0.05, 8.876], [3.682, 5.298, 8.247], [0.218, 3.483, 5.472], [10.279, 6.094, 5.782], [7.656, 1.917, 5.545], [4.163, 6.771, 11.069], [4.249, 9.739, 15.519], [8.02, 3.67, 14.334], [1.874, 1.934, 11.809], [0.621, 7.326, 6.405], [3.844, 5.77, 9.812], [10.216, 5.205, 18.418], [5.204, 9.462, 11.837], [6.603, 9.364, 11.02], [2.228, 7.192, 6.195], [5.213, 8.565, 14.899], [4.264, 2.882, 6.356], [7.805, 0.562, 6.41], [8.265, 0.832, 7.955], [8.761, 2.115, 10.983], [5.736, 2.47, 10.01], [6.533, 5.014, 9.401], [6.435, 10.212, 6.406], [4.238, 3.925, 7.613], [1.478, 6.188, 11.931], [4.31, 6.599, 7.493], [1.214, 6.626, 10.378], [3.308, 7.849, 7.204], [0.941, 3.156, 11.537], [1.043, 7.867, 9.312], [9.625, 0.936, 10.204], [7.058, 3.302, 6.093], [6.639, 9.141, 9.404], [1.25, 4.6, 12.235], [5.545, 3.432, 5.476], [0.199, 7.421, 7.99], [6.612, 8.951, 15.718], [9.554, 7.355, 20.92], [10.18, 9.3, 15.622], [4.098, 3.832, 23.002], [0.216, 3.835, 24.477], [5.48, 9.267, 20.308], [5.797, 5.463, 20.329], [5.513, 5.587, 22.52], [2.983, 5.582, 22.714], [2.657, 0.33, 24.525], [4.192, 9.492, 18.753], [6.761, 2.081, 24.103], [0.351, 5.785, 20.327], [8.235, 5.582, 22.715], [6.762, 9.08, 24.103], [2.142, 4.536, 17.363], [1.862, 2.373, 19.367], [6.909, 3.729, 20.688], [7.907, 7.33, 24.527], [5.466, 3.835, 24.475], [5.51, 2.085, 22.517], [3.206, 3.874, 18.999], [1.512, 9.079, 24.104], [8.322, 6.56, 14.482], [9.786, 3.844, 20.746], [1.512, 5.581, 24.105], [4.099, 7.332, 23.004], [4.742, 5.174, 18.66], [1.004, 6.825, 16.724], [1.512, 2.081, 24.103], [0.216, 0.334, 24.476], [8.078, 0.476, 17.056], [9.349, 3.832, 23.003], [9.348, 7.333, 23.003], [0.215, 7.336, 24.479], [0.261, 2.086, 22.519], [1.458, 0.103, 20.393], [1.336, 7.535, 19.745], [8.195, 2.44, 15.957], [8.121, 0.334, 19.253], [2.984, 9.081, 22.715], [6.75, 0.362, 20.764], [2.906, 0.539, 19.047], [7.907, 0.33, 24.526], [1.767, 0.078, 17.465], [0.19, 8.994, 20.351], [4.362, 3.776, 20.855], [2.657, 7.328, 24.527], [2.984, 2.083, 22.714], [9.456, 0.323, 20.901], [8.234, 9.082, 22.715], [5.652, 2.1, 20.395], [2.658, 3.831, 24.528], [4.882, 7.334, 20.685], [9.348, 0.332, 23.002], [4.219, 0.409, 20.874], [8.27, 3.848, 19.116], [7.928, 3.918, 17.166], [4.097, 0.332, 23.002], [5.465, 0.336, 24.476], [0.263, 5.586, 22.52], [8.234, 2.083, 22.713], [5.465, 7.335, 24.478], [10.334, 0.19, 16.909], [0.262, 9.085, 22.519], [9.725, 9.514, 18.636], [10.017, 1.77, 15.785], [6.762, 5.581, 24.104], [5.512, 9.085, 22.52], [6.918, 9.178, 18.869], [10.359, 4.636, 15.821], [7.908, 3.831, 24.527], [0.273, 1.937, 20.406], [8.96, 8.455, 12.35], [8.524, 7.47, 17.168], [7.047, 2.06, 18.897], [4.314, 2.047, 18.741], [9.59, 1.918, 18.815], [6.317, 1.681, 15.48], [5.906, 0.164, 16.754], [2.097, 5.016, 20.149], [3.086, 6.422, 12.23], [1.841, 8.423, 14.927], [9.493, 5.044, 13.995], [7.452, 1.498, 11.737], [7.488, 5.737, 19.297], [4.614, 7.118, 15.127], [5.489, 8.929, 13.31], [2.444, 0.463, 9.993], [5.53, 4.715, 14.327], [3.314, 7.213, 18.043]]}, "structure_after_r2SCAN": {"cell_angstrom": [10.5, 10.5, 30.0], "elements": "O Si Si O O Si Si O O Si O O Si O O O O O Si O O O O O O O O O Si O O Si O O O Si Si O O O Si O O O Si O O Si O O Si Si Si O Si O O O O Si O O Si Si Si O Si Si O O O O O O Hf O Hf Hf O O O O Hf Hf O Hf O O O O O O Hf Hf O O Hf Hf O O Hf O O Hf Hf O O O O Hf Hf O O Hf O O Hf O O O O O Hf O O Hf O Hf O Hf O O O O Hf O O O Hf O O O O Hf Ba Ba O O O O Po O O Ba Po O O O O Ba Ba Ba", "tags": "011101000001011010001111010101010000000011110111101000111001010111011001112211222121221112221211221122122221111211211122121212111222221211221121111111111111111111", "positions_angstrom": [[0.079, 10.281, 7.824], [0.435, 5.505, 16.653], [6.823, 6.349, 10.383], [1.014, 3.473, 9.931], [1.404, 2.57, 7.62], [6.797, 3.454, 9.23], [5.028, 10.358, 7.188], [2.867, 2.865, 5.51], [10.083, 4.404, 7.844], [9.795, 4.608, 6.232], [2.537, 8.238, 8.592], [8.255, 3.164, 9.856], [1.362, 2.436, 5.999], [8.263, 9.302, 9.117], [4.793, 0.592, 11.625], [9.0, 10.304, 5.665], [8.162, 6.527, 11.192], [5.268, 10.115, 8.767], [1.043, 3.939, 8.42], [8.203, 4.44, 5.881], [6.382, 7.55, 9.28], [5.586, 6.407, 11.522], [5.215, 3.134, 12.464], [0.496, 9.204, 10.058], [4.459, 1.349, 6.885], [9.808, 2.869, 11.914], [0.972, 0.906, 5.608], [4.09, 8.503, 10.975], [0.024, 10.211, 6.186], [0.45, 7.119, 12.875], [4.045, 9.175, 6.655], [5.755, 2.002, 11.553], [6.815, 3.069, 7.664], [0.403, 8.743, 5.665], [2.076, 5.134, 8.025], [9.358, 0.05, 8.876], [3.682, 5.298, 8.247], [0.218, 3.483, 5.472], [10.279, 6.094, 5.782], [7.656, 1.917, 5.545], [4.095, 6.803, 11.046], [4.098, 9.961, 15.179], [7.78, 3.838, 13.959], [1.822, 1.978, 11.882], [0.621, 7.326, 6.405], [3.81, 5.767, 9.81], [9.924, 5.419, 18.01], [5.164, 9.51, 11.737], [6.596, 9.451, 10.979], [2.228, 7.192, 6.195], [5.051, 8.699, 14.755], [4.264, 2.882, 6.356], [7.805, 0.562, 6.41], [8.265, 0.832, 7.955], [8.714, 2.126, 10.987], [5.723, 2.463, 9.952], [6.537, 5.026, 9.456], [6.435, 10.212, 6.406], [4.238, 3.925, 7.613], [1.368, 6.264, 11.888], [4.31, 6.599, 7.493], [1.163, 6.645, 10.318], [3.308, 7.849, 7.204], [0.896, 3.194, 11.559], [1.034, 7.912, 9.296], [9.566, 0.93, 10.221], [7.058, 3.302, 6.093], [6.661, 9.134, 9.391], [1.141, 4.676, 12.194], [5.545, 3.432, 5.476], [0.199, 7.421, 7.99], [6.417, 9.1, 15.578], [9.231, 7.573, 20.48], [9.908, 9.525, 15.01], [3.782, 4.045, 22.583], [-0.1, 4.048, 24.057], [5.187, 9.475, 19.903], [5.478, 5.645, 19.923], [5.197, 5.8, 22.1], [2.667, 5.795, 22.295], [2.342, 0.544, 24.105], [3.938, 9.711, 18.317], [6.445, 2.294, 23.683], [0.042, 5.979, 19.937], [7.919, 5.795, 22.295], [6.446, 9.293, 23.683], [1.856, 4.763, 16.954], [1.533, 2.546, 18.874], [6.592, 3.891, 20.256], [7.591, 7.543, 24.107], [5.15, 4.048, 24.055], [5.194, 2.298, 22.098], [2.886, 4.059, 18.579], [1.196, 9.292, 23.685], [8.028, 6.719, 14.338], [9.471, 4.062, 20.34], [1.196, 5.794, 23.686], [3.783, 7.545, 22.584], [4.444, 5.348, 18.243], [0.718, 7.06, 16.362], [1.196, 2.294, 23.683], [-0.1, 0.548, 24.056], [7.859, 0.669, 16.663], [9.033, 4.045, 22.583], [9.032, 7.546, 22.583], [-0.1, 7.549, 24.059], [-0.055, 2.298, 22.1], [1.163, 0.31, 19.954], [1.066, 7.728, 19.409], [7.981, 2.646, 15.592], [7.846, 0.536, 18.867], [2.668, 9.294, 22.295], [6.46, 0.58, 20.365], [2.59, 0.721, 18.591], [7.592, 0.543, 24.106], [1.474, 0.142, 17.01], [-0.099, 9.191, 19.948], [4.043, 3.964, 20.424], [2.341, 7.542, 24.108], [2.668, 2.296, 22.294], [9.173, 0.533, 20.48], [7.918, 9.295, 22.295], [5.321, 2.281, 19.969], [2.342, 4.044, 24.109], [4.589, 7.535, 20.232], [9.032, 0.546, 22.582], [3.907, 0.619, 20.436], [7.959, 4.015, 18.726], [7.637, 4.145, 16.767], [3.781, 0.545, 22.582], [5.15, 0.549, 24.056], [-0.053, 5.799, 22.101], [7.918, 2.296, 22.293], [5.149, 7.548, 24.058], [10.034, 0.296, 16.427], [-0.054, 9.298, 22.099], [9.449, 9.707, 18.214], [9.802, 1.966, 15.431], [6.447, 5.794, 23.685], [5.197, 9.298, 22.1], [6.645, 9.386, 18.491], [10.117, 4.839, 15.393], [7.592, 4.044, 24.108], [-0.014, 2.149, 19.996], [8.71, 8.731, 12.706], [8.169, 7.522, 17.01], [6.69, 2.206, 18.424], [3.995, 2.232, 18.284], [9.243, 2.18, 18.457], [6.102, 1.879, 15.126], [5.685, 0.408, 16.447], [1.77, 5.174, 19.742], [2.978, 6.517, 12.189], [1.721, 8.649, 14.638], [9.169, 5.283, 13.631], [7.386, 1.561, 11.753], [7.184, 5.924, 18.923], [4.37, 7.296, 15.03], [5.476, 8.928, 13.18], [2.376, 0.575, 9.985], [5.286, 4.789, 14.252], [3.016, 7.404, 17.72]]}, "run_times": ["melt and quench of 2 cells with the learned potential PET-MAD, 64 runs (162 atoms): 1,970 to 12,846 s each on 4 vCPUs (AMD EPYC, Intel Xeon).", "r²SCAN relaxation, 128 runs (162 atoms): 371 to 2,532 s each on 16 vCPUs (AMD EPYC, Intel Xeon).", "HSE06 single point, 4 runs (162 atoms): 584 to 1,464 s each on 16 vCPUs (AMD EPYC, Intel Xeon)."]}